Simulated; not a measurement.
{"material": "amorphous Ge₂Ta₂O₉ on GaN", "family": "amorphous insulators on GaN and silicon carbide", "design": {"channel": "GaN", "host": "Ge", "guest": "Ta", "share": 0.5, "nitrogen": 0}, "what": "one cell of amorphous Ge₂Ta₂O₉", "formula": "Ta16Ge16O72", "method": "Quenched from the melt with the learned potential PET-MAD, which also gave the vibrations, and relaxed with its cell in r²SCAN (our DFT code). The gap with vibrations is from one snapshot, so its difference from the gap at rest is noisy. A gap is at Γ. It passes over one filled level for every 20 anions, and up to as many empty ones that are spread over fewer than ten atoms. The optical permittivity is from r²SCAN in VASP.", "check_against_measurements": {"summary": "Barriers for holes were compared with 18 photoemission values from three groups, mostly of simple oxides on GaN. A change of insulator within one group's values was 0.63 eV off, against 1.03 eV for predicting no change, but among the metal oxides alone it was hardly better than predicting no change. Barriers for electrons failed the same check (1.6 eV off, no better than no change), and oxynitrides, the interface's own dipole and the other properties are unchecked.", "properties": {"barrier for holes": {"bar": "missed, with an error in a change of 0.63 eV, where 0.5 was allowed and predicting no change gives 1.03", "least_change_taken_as_resolved": "0.65 eV"}}, "failed": {"barrier for electrons": "an error in a change of 1.63 eV, against a bar of 0.50 and 1.60 for predicting no change"}}, "known_limit": "Against 12 measured cases on GaN and SiC, ten of this method's conduction edges were within about 0.8 eV, as often high as low. MgO's was about 3 eV too low, and that of an oxide of Al and Ti 1.5 eV too high. So a change in the barrier for electrons between insulators was no better than predicting none.", "caveats": ["By our own rule, a cell is partly crystallised if its cations' strongest Bragg peak is over half a perfect crystal's. Glassy ones have 0.15 to 0.4 of it, and some lie between.", "The hybrid's gaps of these glasses can miss those of real films by about 2 eV either way. Silica's is 9.9 eV against a measured 8.9 (Afanas'ev and Stesmans, 2000), and MgO's barriers on GaN are 2.3 eV for holes and 0.1 for electrons, against a measured 1.2 and 2.8 (Supardan and colleagues, 2019)."], "quench_ps": 14.1, "partly_crystallised": false, "density_g_cm3": 5.061, "optical_permittivity_zz": 3.008, "gap_ev": {"r2scan": 4.248, "hse06": 5.369, "dielectric_dependent_pbe0": 6.932, "dielectric_dependent_pbe0_with_vibrations": 6.391}, "cations": {"Ge": {"anions_around": 4.062, "median_bond_angstrom": 1.747}, "Ta": {"anions_around": 5.688, "median_bond_angstrom": 1.939}}, "largest_force_left_ev_angstrom": 0.023, "structure_from_learned_potential": {"lattice_angstrom": [[11.943, 0.0, 0.0], [0.0, 11.943, 0.0], [0.0, 0.0, 11.943]], "sites_fractional": [["Ge", 0.7023, 0.5255, 0.5268], ["O", 0.4589, 0.1904, 0.9789], ["O", 0.5291, 0.6166, 0.1703], ["Ge", 0.3269, 0.2467, 0.742], ["O", 0.2916, 0.935, 0.9024], ["O", 0.8443, 0.8847, 0.986], ["O", 0.1235, 0.0448, 0.5427], ["O", 0.9647, 0.6847, 0.0506], ["O", 0.3706, 0.1854, 0.2264], ["O", 0.6381, 0.1193, 0.7004], ["O", 0.2318, 0.316, 0.659], ["O", 0.1395, 0.7029, 0.2069], ["O", 0.2095, 0.8386, 0.6746], ["O", 0.9564, 0.8678, 0.1844], ["Ta", 0.9344, 0.9891, 0.9004], ["Ge", 0.4569, 0.611, 0.6068], ["O", 0.1869, 0.5475, 0.6875], ["O", 0.7145, 0.0289, 0.3593], ["Ge", 0.1872, 0.8505, 0.9546], ["Ta", 0.1862, 0.1884, 0.2207], ["O", 0.3959, 0.1504, 0.6494], ["Ge", 0.8136, 0.1312, 0.376], ["Ta", 0.723, 0.1975, 0.8099], ["O", 0.828, 0.2612, 0.7157], ["O", 0.2474, 0.0304, 0.2558], ["O", 0.2372, 0.1132, 0.0424], ["O", 0.4102, 0.3749, 0.3606], ["Ta", 0.2369, 0.7137, 0.3351], ["O", 0.474, 0.0117, 0.8343], ["O", 0.1898, 0.4311, 0.4676], ["O", 0.1314, 0.87, 0.3567], ["O", 0.0093, 0.8319, 0.5609], ["Ta", 0.1704, 0.8905, 0.5263], ["Ge", 0.175, 0.3871, 0.0141], ["O", 0.8037, 0.443, 0.5981], ["O", 0.7321, 0.8558, 0.1939], ["O", 0.3191, 0.3828, 0.9898], ["O", 0.9417, 0.0777, 0.4177], ["Ta", 0.905, 0.5633, 0.3252], ["Ge", 0.0525, 0.1549, 0.4766], ["O", 0.7237, 0.6692, 0.0389], ["Ge", 0.8518, 0.3066, 0.576], ["Ta", 0.7188, 0.3517, 0.3101], ["Ta", 0.6277, 0.5511, 0.0879], ["O", 0.5525, 0.4917, 0.9585], ["O", 0.4778, 0.9927, 0.3417], ["Ge", 0.3926, 0.0324, 0.236], ["O", 0.9884, 0.6512, 0.4262], ["O", 0.268, 0.1567, 0.843], ["Ta", 0.4618, 0.857, 0.4394], ["Ta", 0.4733, 0.3506, 0.9563], ["Ge", 0.727, 0.884, 0.3359], ["Ta", 0.1154, 0.168, 0.9292], ["O", 0.4283, 0.9926, 0.0999], ["O", 0.446, 0.7112, 0.5013], ["O", 0.1431, 0.5269, 0.0303], ["O", 0.4978, 0.3659, 0.122], ["O", 0.015, 0.5139, 0.2227], ["O", 0.2056, 0.7237, 0.4862], ["O", 0.2238, 0.3522, 0.2344], ["O", 0.8007, 0.0963, 0.8937], ["O", 0.7102, 0.4442, 0.1845], ["O", 0.3761, 0.67, 0.7149], ["O", 0.2896, 0.5691, 0.3148], ["O", 0.6432, 0.4399, 0.4236], ["O", 0.4279, 0.3338, 0.7993], ["O", 0.1838, 0.8824, 0.0973], ["Ta", 0.5012, 0.0434, 0.688], ["O", 0.6105, 0.8231, 0.397], ["O", 0.7804, 0.6259, 0.4509], ["O", 0.5923, 0.2524, 0.2957], ["O", 0.8456, 0.7224, 0.6377], ["O", 0.1111, 0.3245, 0.8935], ["O", 0.3903, 0.4836, 0.5756], ["O", 0.9012, 0.9203, 0.7563], ["O", 0.0576, 0.8862, 0.9044], ["O", 0.0527, 0.7087, 0.7566], ["O", 0.1135, 0.2697, 0.0891], ["O", 0.9919, 0.2689, 0.5501], ["O", 0.0083, 0.0796, 0.013], ["O", 0.3182, 0.9252, 0.4941], ["O", 0.8571, 0.4208, 0.3705], ["Ge", 0.2493, 0.4496, 0.6005], ["Ta", 0.0904, 0.9325, 0.2143], ["O", 0.363, 0.8011, 0.3135], ["O", 0.5147, 0.9286, 0.5859], ["O", 0.8469, 0.847, 0.4096], ["O", 0.7647, 0.2336, 0.4791], ["Ge", 0.4648, 0.3009, 0.2474], ["O", 0.6009, 0.5783, 0.6199], ["Ge", 0.8873, 0.738, 0.4968], ["Ge", 0.9564, 0.7996, 0.6992], ["Ta", 0.2158, 0.6957, 0.7444], ["Ge", 0.2741, 0.4279, 0.3481], ["O", 0.8329, 0.6581, 0.2306], ["O", 0.0352, 0.106, 0.8128], ["O", 0.8132, 0.2267, 0.2659], ["O", 0.6365, 0.2903, 0.8947], ["Ge", 0.0648, 0.6088, 0.1215], ["O", 0.1431, 0.2098, 0.3742], ["O", 0.059, 0.0884, 0.2157], ["Ta", 0.3707, 0.0593, 0.9676], ["Ta", 0.8336, 0.7739, 0.0996], ["O", 0.2274, 0.7187, 0.9012]]}, "structure_after_r2scan": {"lattice_angstrom": [[11.996, 0.008, 0.484], [0.008, 11.538, -0.276], [0.484, -0.276, 12.376]], "sites_fractional": [["Ge", 0.7001, 0.5381, 0.5283], ["O", 0.4655, 0.1819, 0.9671], ["O", 0.5258, 0.6108, 0.179], ["Ge", 0.3393, 0.2468, 0.7513], ["O", 0.2921, 0.9194, 0.8996], ["O", 0.8488, 0.8848, 0.003], ["O", 0.1165, 0.0786, 0.5473], ["O", 0.9765, 0.6811, 0.0588], ["O", 0.3818, 0.1759, 0.2169], ["O", 0.6615, 0.0852, 0.6998], ["O", 0.2414, 0.3119, 0.68], ["O", 0.1305, 0.7179, 0.2262], ["O", 0.188, 0.8772, 0.6799], ["O", 0.9563, 0.8638, 0.1954], ["Ta", 0.9325, 0.9966, 0.9174], ["Ge", 0.4513, 0.6165, 0.5946], ["O", 0.1817, 0.5469, 0.6586], ["O", 0.7038, 0.0318, 0.3816], ["Ge", 0.1778, 0.8372, 0.9391], ["Ta", 0.1909, 0.174, 0.2073], ["O", 0.4257, 0.1557, 0.6591], ["Ge", 0.8099, 0.1316, 0.3883], ["Ta", 0.7349, 0.1849, 0.7985], ["O", 0.8347, 0.2619, 0.7046], ["O", 0.2545, 0.0112, 0.2357], ["O", 0.2411, 0.1056, 0.0392], ["O", 0.4164, 0.4, 0.3289], ["Ta", 0.1995, 0.7144, 0.3684], ["O", 0.4745, 0.9929, 0.8188], ["O", 0.2202, 0.3742, 0.4767], ["O", 0.1246, 0.8778, 0.3732], ["O", 0.9961, 0.8613, 0.5627], ["Ta", 0.1626, 0.9203, 0.5394], ["Ge", 0.191, 0.3898, 0.0332], ["O", 0.7911, 0.4579, 0.6025], ["O", 0.7349, 0.8585, 0.206], ["O", 0.3353, 0.3772, 0.0133], ["O", 0.9387, 0.0832, 0.4221], ["Ta", 0.9084, 0.5692, 0.329], ["Ge", 0.0478, 0.1707, 0.4664], ["O", 0.7337, 0.6544, 0.0592], ["Ge", 0.8456, 0.3194, 0.5743], ["Ta", 0.7163, 0.3527, 0.314], ["Ta", 0.6257, 0.5353, 0.0977], ["O", 0.5625, 0.4927, 0.9622], ["O", 0.4749, 0.9628, 0.3116], ["Ge", 0.3998, 0.0167, 0.2148], ["O", 0.9967, 0.6678, 0.4213], ["O", 0.2807, 0.1498, 0.8456], ["Ta", 0.4478, 0.8472, 0.4283], ["Ta", 0.4842, 0.3482, 0.9508], ["Ge", 0.7209, 0.8832, 0.3454], ["Ta", 0.1243, 0.1708, 0.9353], ["O", 0.4345, 0.979, 0.0777], ["O", 0.4351, 0.6951, 0.4805], ["O", 0.1728, 0.5385, 0.0502], ["O", 0.5269, 0.3575, 0.1111], ["O", 0.0214, 0.5138, 0.2239], ["O", 0.1904, 0.7358, 0.5215], ["O", 0.2315, 0.3429, 0.2309], ["O", 0.8069, 0.1106, 0.9003], ["O", 0.7136, 0.4423, 0.1942], ["O", 0.3603, 0.6926, 0.689], ["O", 0.2288, 0.5567, 0.3477], ["O", 0.6417, 0.4473, 0.431], ["O", 0.4282, 0.3461, 0.8088], ["O", 0.1695, 0.8554, 0.0801], ["Ta", 0.5155, 0.0296, 0.6803], ["O", 0.6029, 0.8119, 0.3944], ["O", 0.7887, 0.6346, 0.4552], ["O", 0.5905, 0.2527, 0.2936], ["O", 0.8319, 0.7455, 0.6323], ["O", 0.1346, 0.3332, 0.9111], ["O", 0.4022, 0.4734, 0.581], ["O", 0.8902, 0.9353, 0.7739], ["O", 0.0544, 0.891, 0.9006], ["O", 0.0338, 0.7149, 0.7292], ["O", 0.1189, 0.2698, 0.0964], ["O", 0.987, 0.2982, 0.5295], ["O", 0.0017, 0.0959, 0.0193], ["O", 0.3125, 0.9372, 0.4892], ["O", 0.8548, 0.4245, 0.3674], ["Ge", 0.2617, 0.4323, 0.5999], ["Ta", 0.0969, 0.9079, 0.2168], ["O", 0.3367, 0.7772, 0.3294], ["O", 0.5021, 0.9195, 0.57], ["O", 0.8409, 0.8578, 0.4114], ["O", 0.7578, 0.2399, 0.4897], ["Ge", 0.4745, 0.2984, 0.2321], ["O", 0.5945, 0.605, 0.6148], ["Ge", 0.8888, 0.7583, 0.4971], ["Ge", 0.9404, 0.818, 0.6961], ["Ta", 0.1965, 0.7068, 0.7064], ["Ge", 0.2714, 0.4135, 0.3478], ["O", 0.8406, 0.6611, 0.2397], ["O", 0.0473, 0.1103, 0.8251], ["O", 0.8124, 0.2194, 0.2777], ["O", 0.6358, 0.2848, 0.8702], ["Ge", 0.0736, 0.617, 0.1328], ["O", 0.1422, 0.2001, 0.3577], ["O", 0.0668, 0.07, 0.2075], ["Ta", 0.3769, 0.0456, 0.9555], ["Ta", 0.8373, 0.7691, 0.1094], ["O", 0.2028, 0.7089, 0.8601]]}, "run_times": ["r²SCAN and HSE06 on the channel's crystal in our DFT code (4 atoms): 11 s on 16 vCPUs (Intel Xeon).", "melt, quench and vibrations of the glass with PET-MAD, 6 runs (104 atoms): 2,083 to 2,254 s each on 4 vCPUs (AMD EPYC).", "r²SCAN relaxation of the glass in our DFT code, 6 runs (104 atoms): 156 to 1,776 s each on 16 vCPUs (AMD EPYC, Intel Xeon).", "levels of the glass in our DFT code, once with HSE06 and twice with dielectric-dependent PBE0, 6 runs (104 atoms): 282 to 1,200 s each on 16 vCPUs (AMD EPYC, Intel Xeon).", "melt and quench of the insulator on the channel with PET-MAD, 10 runs (281 atoms): 874 to 1,726 s each on 16 vCPUs (AMD EPYC, Intel Xeon).", "r²SCAN relaxation of the stack in our DFT code, 10 runs (371 atoms): 359 to 743 s each on 16 vCPUs (AMD EPYC, Intel Xeon)."]}